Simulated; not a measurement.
{"step": "Ti(N(CH3)2)2(HCl)N* → Ti(N(CH3)2)2N* + HCl*", "face": "TiN(100)", "about": "Part of a network of reactions for the thermal atomic layer deposition of TiN on itself. The slab was cut from the crystal at rev-vdW-DF2's lattice (a = 4.230 Å), and is 6.4 Å thick, with its lowest 50% of atoms held and N and Ti outermost. In rev-vdW-DF2 it had the lowest surface energy of 6 endings with the film's own formula, of 6 low-index faces that aren't polar, each in its smallest cell. In rev-vdW-DF2's tests of this slab with Cl, CO and an adatom, a finer k-mesh than the energies' moved an energy of adsorption by up to 0.03 eV (1.4%), a wider cell (where the site was the same) by 0.010 eV (0.5%), and more held layers by 0.12 eV (6.2%), where the percentages are of those energies' mean size. Its low work function can bring the program's warning of density in the vacuum, but 7.5 Å more vacuum moved the energies of NH₃, NH₂ and Br by under 0.001 eV (0.1% of their binding). Vibrations are taken on a rigid slab, so by the reduced mass the stretch of a bond to one of its N, other than H's, can be a quarter or more too low.", "method": "Plane-wave PAW DFT in our DFT code. rev-vdW-DF2 made the structures and vibrations, from starts that learned potentials proposed, and r²SCAN+rVV10, optB88-vdW and RPBE are single points on those structures. optB88-vdW is close kin to rev-vdW-DF2, so their agreement shows little, and RPBE has no dispersion, so it binds large fragments too weakly. A star marks what is adsorbed. Each fragment is alone in its cell on a clean face, where a film that grows is crowded and rough. Energies are electronic, with no zero-point energy unless they say so. The slab is Ti48N48, with its lowest 48 atoms held, in a cell of 1.07 nm² by 25 Å, with a dipole correction. Its k-mesh is 2×2 shifted for structures and 3×3 for energies, which are extrapolated from a Gaussian smearing of 0.2 eV. Each energy had a search for lower electronic states. rev-vdW-DF2's also tested for a magnet, and the other methods have spin only where it found one. Wavenumbers are with the slab held still, so by the reduced mass the stretch of a bond to one of its atoms is too low, by up to about half where that atom is much the lighter. Reactants and products are each at their lowest found, and apart, from runs that aren't among those timed here. Atoms count as bonded within 1.22 times the sum of their covalent radii plus 0.1 Å, and hollows of different stacking aren't told apart.", "search": "The learned potential PET-MAD began 36 scans and 80 guesses with the bonds half made, and refined the lowest, which it also tried at 24 other places. Another learned potential climbed from 32 copies of the lowest tops. DFT tried 2 of the lowest paths, and a lower one may exist. Moves between sites and conformers are taken to be faster than the step. One calculator jumped between all these structures, which is the likely cause of any warning on its trajectory's energy.", "known_errors": ["Against 15 barriers of small molecules on Ru, Rh, Ir and NiAl, derived from measurements (three are those of functionals that match molecular beams, one of them RPBE), the mean absolute error was 0.41 eV (46% of the mean size) in rev-vdW-DF2, 0.50 (55%) in r²SCAN+rVV10, 0.35 (39%) in optB88-vdW and 0.16 (18%) in RPBE. On average rev-vdW-DF2 put the 7 from the gas 0.56 eV (77%) too low, the 5 splittings on the surface 0.29 eV (31%) too low and the 3 recombinations 0.28 eV (22%) too high. In rev-vdW-DF2, 29 differences between them of over 0.2 eV (0.87 on average) were 58% off, and 86% had the right sign. So rev-vdW-DF2 missed our pass mark (0.2 eV and 25%, with differences under 50% off and 85% right in sign). RPBE met it. Trends between faces are barely tested. No measured case had a halogen, a precursor or a large ligand, or was on Mo or a silicide.", "In all 26 whole reactions that were checked against tabulated enthalpies (of metal halides, carbonyls and RuO₄), all four methods put the way from the gaseous precursor to the film too far uphill, by a mean 1.6 to 1.9 eV a molecule (47% to 57% of the mean size). Their spread doesn't show this error, and how it's shared among the steps is unknown.", "A random 162 steps were searched again on PET-MAD alone, about three times as hard and from another seed. In rev-vdW-DF2 its top was over 0.1 eV lower (about 14% of a typical barrier) in 24, and that much higher in 11. Only 10 of the lower ones were converged saddles that lead to the products, and those were at most 0.5 eV lower.", "As a test of the program alone, VASP made r²SCAN+rVV10 single points on the same structures for 1099 steps of smaller fragments without spin. Its barriers differed from our DFT code's by a mean 0.004 eV (0.6% of their mean size), and by at most 0.03."], "outcome": "On the lowest proposed path DFT couldn't converge this step's saddle, so the barrier is only an estimate, which may be too high or too low. The top is no stationary point: DFT relaxed it with its reacting coordinates held where PET-MAD's path was highest, and with springs on any other bond within the adsorbate that was about to part. ", "in_rev-vdW-DF2": {"apart": {"Ti(N(CH3)2)2(HCl)N*": "Ti to 1 N and 4 Ti; N to 1 Ti (×3)", "Ti(N(CH3)2)2N*": "Ti to 1 N and 4 Ti; N to 1 Ti (×3)"}, "at_the_top": {"bonds_to_the_slab_Å": {"Ti1–N(s)": [2.0], "Ti1–Ti(s)": [2.73, 2.99, 3.06, 3.4], "N6–Ti(s)": [2.33], "N15–Ti(s)": [2.38], "N22–Ti(s)": [1.9]}, "own_bonds_Å": {"Ti1–N6": 2.1, "C2–N6": 1.47, "N6–C7": 1.47, "Ti1–N15": 2.08, "C11–N15": 1.46, "N15–C16": 1.47, "Cl20–H21": 1.32, "Ti1–N22": 1.71}, "bader_charge_e": -0.71, "bader_charges_e": {"Ti1": 1.76, "C2": 0.32, "N6": -1.16, "C7": 0.31, "C11": 0.34, "N15": -1.17, "C16": 0.31, "Cl20": -0.25, "N22": -1.16}, "work_function_eV": {"clean": 3.17, "with_it": 3.13}, "d_band_centre_of_the_bonded_atoms_when_clean_eV": 0.79, "largest_move_of_a_slab_atom_Å": 0.24, "wavenumbers_cm-1": "55i 25 76 93 115 131 139 147 166 174 202 204 223 248 262 270 277 299 316 334 354 373 382 469 486 497 503 566 869 900 913 1022 1026 1062 1067 1104 1105 1113 1115 1196 1199 1375 1381 1394 1399 1405 1407 1421 1430 1431 1436 1442 1450 2581 2811 2829 2843 2857 2867 2875 2886 2892 2897 2971 3012 3015", "structure_Å": "Ti1 0.00 0.00 2.06; C2 2.23 -1.93 2.93; H3 2.18 -1.82 4.03; H4 2.87 -1.13 2.53; H5 2.74 -2.89 2.72; N6 0.89 -1.89 2.33; C7 0.08 -2.94 2.95; H8 -0.93 -2.93 2.52; H9 -0.01 -2.79 4.04; H10 0.55 -3.94 2.79; C11 -0.59 3.09 2.95; H12 -0.15 4.09 2.76; H13 -1.60 3.08 2.53; H14 -0.69 2.96 4.05; N15 0.23 2.04 2.35; C16 1.58 2.16 2.91; H17 1.56 2.14 4.02; H18 2.09 3.10 2.61; H19 2.24 1.34 2.56; Cl20 -3.13 1.05 3.11; H21 -3.98 1.87 3.69; N22 -1.63 -0.53 1.95; Ti(s) 0.01 2.15 -0.02; Ti(s) 2.54 0.44 -0.16; Ti(s) -1.79 -0.46 0.06; Ti(s) 0.85 -2.11 0.01; N(s) 0.39 0.02 0.09"}}, "notes": ["HCl* has no energy, as it relaxed to Cl* + H*."], "run_times": ["a search for a fragment's poses with the learned potential PET-MAD (118 atoms): 2,120 s on 16 vCPUs (Intel Xeon).", "a search for a step's saddles with the learned potential PET-MAD (118 atoms): 7,637 s on 16 vCPUs (Intel Xeon).", "rev-vdW-DF2 search for a saddle and its ends in our DFT code, with the learned potential PET-MAD choosing the steps (118 atoms): 4,678 s on 16 vCPUs (Intel Xeon).", "rev-vdW-DF2 relaxation of a slab in our DFT code (96 atoms): 72 s on 16 vCPUs (Intel Xeon).", "rev-vdW-DF2 single point on a slab in our DFT code, with a search for lower electronic states, 3 runs (96 to 118 atoms): 53 to 428 s each on 16 vCPUs (AMD EPYC, Intel Xeon).", "r²SCAN+rVV10 single point on a slab in our DFT code, with a search for lower electronic states, 2 runs (96 to 118 atoms): 141 to 254 s each on 16 vCPUs (AMD EPYC).", "optB88-vdW single point on a slab in our DFT code, with a search for lower electronic states, 2 runs (96 to 118 atoms): 53 to 128 s each on 16 vCPUs (AMD EPYC, Intel Xeon).", "RPBE single point on a slab in our DFT code, with a search for lower electronic states, 2 runs (96 to 118 atoms): 76 to 125 s each on 16 vCPUs (AMD EPYC, Intel Xeon).", "searches for saddles and their ends with a learned potential, and not DFT (118 atoms): 36 s on one shared H100.", "rev-vdW-DF2 force constants of an adsorbate by finite differences in our DFT code, 4 runs (118 atoms): 600 to 2,020 s each on 16 vCPUs (AMD EPYC, Intel Xeon)."]}